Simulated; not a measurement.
{"title": "A matched pair for the selective deposition of W: WCl₅, with no inhibitor, on oxidised TiN and on SiO₂", "precursor": "WCl₅ [tungsten pentachloride]", "co-reactant": "H₂ [hydrogen]", "series": ["Selective deposition: WCl₅ [tungsten pentachloride], with no inhibitor, on two surfaces. The first is each member in turn, and the second is amorphous SiO₂ with 4.1 OH per nm²", "Selective deposition: each precursor, with no inhibitor, on two surfaces. The first is TiN(111), with a full layer of O in the places of the next N, and H on one O in three, and the second is amorphous SiO₂ with 4.1 OH per nm²"], "method": "Plane-wave PAW DFT, on periodic slabs. Learned potentials quenched any glass and proposed the poses and paths, and r²SCAN+rVV10 refined the lowest, so it gives the structures, bond lengths and charges. The other functionals' energies are single points on those structures, with hybrids only where the slab has a gap. A lower pose or path may exist, and only a few sorts of first reaction were searched.", "known_errors": "Such calculations failed our test of whether they predict a measured selectivity. A kinetic rule, which we fixed beforehand, turned their energies into a call of growth on one surface, on the other, or with no selectivity. It was right for 22 of 50 published cases (44%), where always saying “no selectivity” is right for 25. Of the 25 selective cases it got 6 and had 3 backwards, and it called 9 of the other 25 selective. Where all the functionals agreed it was right for 19 of 38. On 24 further cases it got 11, as does that same guess. This tests the slabs, the energies and that rule together, and says nothing of any one energy's accuracy. The simpler comparisons of rates that are given here weren't tested themselves, and neither they nor the methods' agreement should be read as a forecast of whether or where a film grows. Each surface is one small, ideal patch, which is taken to stay as it is. A rate is that of the most reactive site that was found, however scarce, so a face with few such sites can seem as reactive as one with many. Steps, grain boundaries, dirt, later reactions, the precursor's decomposition in the gas and the growth of nuclei are left out, so a ratio of first steps' rates isn't a film's selectivity. This method's transition states missed our check against measurements: r²SCAN+rVV10 put 18 of 19, mostly of small molecules on silicon and metals, lower against the gas than experiments do, and was off by 0.38 eV on average (76% of their mean size, or 3.7 decades in a rate at 250 °C), and rev-vdW-DF2 by 0.30 eV (59%). A second check judged r²SCAN+rVV10's mean errors by pass marks that we fixed beforehand. Its measurements are mostly of small molecules, and its desorptions mostly of weakly bound ones, near 200 K. The 55 free-energy barriers to desorption from metals were 22% off, mostly too high, which passes, but is no better than guessing one value for all (rev-vdW-DF2 was 30% off, mostly too low, and misses). Without Au and Ag r²SCAN+rVV10's error is 32%, which would miss. The 31 on bare oxides and graphite were 18% off, which passes (rev-vdW-DF2 was 29% off, and misses). The 20 prefactors of desorption were 1.5 decades off, mostly too high, which only just passes, but is no better than guessing one value for all. The 16 free-energy barriers to a first reaction on metals were 26% off, mostly too low, which misses (rev-vdW-DF2 was 26% off, mostly too low, and misses). The 14 free-energy barriers to a layer's decomposition on metals were 51% off, mostly too high, which misses, and is no better than guessing one value for all (rev-vdW-DF2 was 50% off, and misses). The worst was four times too high, in a perfect layer that left its fragments no free site, and 3 more layers gave no value. The 10 chances that a precursor reacts at a collision were 4.2 decades off, too high in 8, which misses, and is no better than guessing one value for all (rev-vdW-DF2 was 4.0 decades off, too high in 8, and misses). About half of those references are our estimates from the dose that saturates a face, whereas the calculation is for its best site. The 12 chances that H₂ or CH₄ reacts at a collision with a metal were 1.6 decades off, too high in 12, which passes (rev-vdW-DF2 was 1.0 decades off, too high in 10, and passes). The 43 full layers' densities were 27% off, which misses. On metals the outcome was right for 42 of 43 molecules that react on heating, and 18 of 27 that leave whole, which misses. Another 5 of its slowest cases hadn't ended. No rate was checked for a precursor of Mo, Ru or Hf, on a native oxide, or for any precursor on a layer. Our oxidised TiN ends in a closed, ordered layer, in which each O is bonded to three Ti, with no terminal OH or open Ti. In r²SCAN+rVV10 at 250 °C, eight inhibitors reacted 3 to 26 decades more slowly on it than on our amorphous TiO₂, so a real, disordered oxide on TiN may be far more reactive. The SiO₂ slab isn't in its lowest form. The values here count from the slab as it was prepared, unless they say otherwise.", "definitions": "Energies are electronic ones, in eV, with no zero-point term. A binding energy, a top and a reaction energy count from the surface and the molecule apart, and are negative where they lie lower. A reaction's top is its highest saddle, or what stands in for one, and its products may lie higher still. Its barrier is that top above the whole molecule's bound state, as it's given. No barrier was searched between that state and the gas or a path's start, so the desorption barrier is taken as the binding's size. A reaction's values are those of the site where its path was followed, and its product may lie lower at another. A table of the fastest reaction's rates takes each method's own fastest at each temperature. A star marks what is bound to the surface, and ·H a molecule or ligand that has taken up a hydrogen.", "rates": {"about": "Rates are by transition-state theory, from each named method's energies on r²SCAN+rVV10's structures, with a value for each temperature. The spread is the range of the methods' logarithms. rev-vdW-DF2 and optB88-vdW are close kin, so their agreement shows little. Gases are ideal, with their translation, rigid rotation, symmetry number and spin. Calculated vibrations are r²SCAN+rVV10's harmonic ones, of the whole molecule and of the surface's light atoms that it engages. A small imaginary one counts as real, and any under 50 cm⁻¹ is raised to that. Estimated vibrations come from a rule of ours, which turns a gas's rigid motions into soft vibrations and is fitted to calculated ones, so their prefactors are only typical ones. On 919 calculated states, most of them outside that fit, it misses the free energy's thermal part by 12% on average (about 13-fold in a rate at 280 °C), and by far more with bulky ligands, so it's shifted to match a like calculated state where there is one. Every site is taken to cover 0.2 nm², to match the calculated one, to ignore its neighbours and to trap each molecule that strikes it while it's empty. Desorption follows from that by detailed balance. “At once” marks a constant over kT/h, about 10¹³ s⁻¹, where this theory fails and no spread is given. A reaction's rate is how fast an unreacted site is converted for good, if that were its only reaction. A product can fall back until its by-product leaves, or until a further step uses it up, which is assumed to take a second. Only the time that a site spends unreacted is counted, so a rate can exceed that step's. The rate includes the wait for a molecule, so it can't exceed the collisions, and methods that all reach that limit may still differ on the barrier. Tunnelling, other conformers and a weakly bound molecule's free gliding are left out, so the spread isn't the whole error. These are single steps on an ideal face, and not rates of growth.", "celsius": [250, 400, 550], "pressures_Pa": {"precursor": 10, "co-reactant": 100}}, "surfaces": {"oxidised TiN": {"is": "TiN(111), with a full layer of O in the places of the next N, and H on one O in three", "note": "The full, ordered layer is an idealised ending.", "work_function_eV": {"r²SCAN+rVV10": 3.53}}, "SiO₂": {"is": "amorphous SiO₂ with 4.1 OH per nm²", "note": "This is one patch of 1.5 nm² of one glass, whose sites differ from each other and from other patches'. It has strained small rings, and hollows about 5 Å deep.", "slab's_band_edges_from_the_vacuum_eV": {"r²SCAN+rVV10": {"highest_filled": -8.15, "lowest_empty": -1.93}, "HSE06-D3(BJ)": {"highest_filled": -9.09, "lowest_empty": -1.75}}}}, "precursor_on_the_clean_surfaces": {"oxidised TiN": {"cell": "0.93 nm², 112 atoms before the gas, 3×3 k-points and 540 eV", "doubts": ["Some of these results are doubtful; see the notes after them."], "whole_molecule": {"held_by": "its charge, as an ion, with 4 hydrogen bonds between its Cl and the face's H", "shortest_distances_Å": {"its Cl to the face's H": 1.94}, "its_most_stretched_bond": "W–Cl, by 4%", "bader_charge_of_the_bound_molecule_e": -0.59, "binding_energy_eV": {"r²SCAN+rVV10": -1.6, "rev-vdW-DF2": -1.22, "optB88-vdW": -1.45, "spread": "0.38 eV (24%)"}, "vibrations": "calculated", "desorption": {"log10_prefactor_per_second_at_400_C": 18.4, "log10_rate_constant_per_second": {"r²SCAN+rVV10": [3.4, 6.7, 8.9], "rev-vdW-DF2": [7.0, 9.6, 11.2], "optB88-vdW": [4.8, 7.9, 9.8], "spread": [3.6, 2.9, 2.3]}}}, "fastest_reaction_by_r²SCAN+rVV10_at_400_C": {"equation": "O–H* + WCl₅ → O–WCl₄* + HCl", "doubts": ["Its top is the highest structure on the lowest way through all that DFT's search calculated, and may be no true saddle.", "Some of these results are doubtful; see the notes after them."], "sort": "exchange of its Cl with the face's O–H", "lengths_at_its_top_Å": {"O–H, parting": 4.06, "H–Cl, forming": 1.28, "W–O, forming": 2.07}, "barrier_eV": {"r²SCAN+rVV10": 0.95, "rev-vdW-DF2": 0.97, "optB88-vdW": 0.93, "spread": "0.04 eV (4%)"}, "reaction_energy_with_the_by_product_in_the_gas_eV": {"r²SCAN+rVV10": -0.76, "rev-vdW-DF2": -0.44, "optB88-vdW": -0.63, "spread": "0.32 eV (42%)"}, "desorption_barrier_of_the_by_product_eV": {"r²SCAN+rVV10": 0.31, "rev-vdW-DF2": 0.26, "optB88-vdW": 0.34, "spread": "0.08 eV (26%)"}, "vibrations": "calculated", "log10_prefactor_per_second_at_400_C": 13.5, "notes_on_the_results": {"doubts": ["An approximate top stands in for its transition state, so its rate is rough."]}}, "log10_rate_of_the_fastest_reaction_per_site_per_second": {"r²SCAN+rVV10": [4.0, 3.8, 3.1], "rev-vdW-DF2": [1.8, 1.1, 0.7], "optB88-vdW": [3.8, 3.0, 2.3], "spread": [2.2, 2.7, 2.4]}, "notes_on_the_results": {"doubts": ["One of the face's protons moved to, or well towards, another atom under the bound molecule. The binding includes that, and no barrier to it was searched for.", "The bound molecule is an ion, with a Bader charge of -0.6 e and no bond to the face. Its periodic images repel it, so a lone one would bind more strongly."]}}, "SiO₂": {"cell": "1.45 nm², 101 atoms before the gas, 1×1 k-points and 540 eV", "whole_molecule": {"held_by": "1 bond between its W and the face's O and 3 hydrogen bonds between its Cl and the face's H", "shortest_distances_Å": {"its W to the face's O": 2.2, "its Cl to the face's H": 2.15}, "its_most_stretched_bond": "W–Cl, by 5%", "bader_charge_of_the_bound_molecule_e": -0.04, "binding_energy_eV": {"r²SCAN+rVV10": -1.17, "rev-vdW-DF2": -0.98, "optB88-vdW": -1.15, "HSE06-D3(BJ)": -1.2, "spread": "0.22 eV (19%)"}, "vibrations": "calculated", "desorption": {"log10_prefactor_per_second_at_400_C": 17.8, "log10_rate_constant_per_second": {"r²SCAN+rVV10": [7.5, 9.8, 11.3], "rev-vdW-DF2": [9.3, 11.2, 12.4], "optB88-vdW": [7.7, 10.0, 11.4], "HSE06-D3(BJ)": [7.2, 9.6, 11.0], "spread": [2.1, 1.6, 1.4]}}}, "fastest_reaction_by_r²SCAN+rVV10_at_400_C": {"equation": "O–H* + WCl₅ → O–WCl₄* + HCl", "doubts": ["Some of these results are doubtful; see the notes after them."], "sort": "exchange of its Cl with the face's O–H", "lengths_at_its_top_Å": {"O–H, parting": 2.39, "H–Cl, forming": 1.3, "W–O, forming": 1.86}, "barrier_eV": {"r²SCAN+rVV10": 0.62, "rev-vdW-DF2": 0.63, "optB88-vdW": 0.6, "HSE06-D3(BJ)": 0.64, "spread": "0.04 eV (6%)"}, "reaction_energy_with_the_by_product_in_the_gas_eV": {"r²SCAN+rVV10": -0.64, "rev-vdW-DF2": -0.42, "optB88-vdW": -0.58, "HSE06-D3(BJ)": -0.64, "spread": "0.22 eV (34%)"}, "the_same_with_the_product_settled_to_a_lower_form_which_the_rates_do_not_use_eV": {"r²SCAN+rVV10": -0.91, "rev-vdW-DF2": -0.72, "optB88-vdW": -0.87, "HSE06-D3(BJ)": -0.96, "spread": "0.24 eV (26%)"}, "desorption_barrier_of_the_by_product_eV": "The products lie under 0.1 eV higher apart than where the path ended, which may be a strained state.", "vibrations": "calculated", "log10_prefactor_per_second_at_400_C": 13.7, "notes_on_the_results": {"doubts": ["Another proposed path, which might be lower, came to nothing in DFT.", "Its saddle is very loose, or another motion's."]}}, "log10_rate_of_the_fastest_reaction_per_site_per_second": {"r²SCAN+rVV10": [4.0, 3.4, 2.8], "rev-vdW-DF2": [2.7, 2.1, 1.7], "optB88-vdW": [4.0, 3.3, 2.8], "HSE06-D3(BJ)": [4.0, 3.4, 2.9], "spread": [1.3, 1.3, 1.2]}, "other_reactions": [{"equation": "WCl₅ → WCl₄* + Cl*", "r²SCAN+rVV10": {"reaction_energy_eV": -1.25}}]}}, "co_reactant_on_the_clean_surface": {"oxidised TiN": {"cell": "0.93 nm², 112 atoms before the gas, 3×3 k-points and 540 eV", "whole_molecule": {"held_by": "no bond or hydrogen bond, going by distances", "shortest_distances_Å": {"its H to the face's H": 2.23}, "bader_charge_of_the_bound_molecule_e": 0.0, "binding_energy_eV": {"r²SCAN+rVV10": -0.08, "rev-vdW-DF2": -0.08, "optB88-vdW": -0.1, "spread": "0.02 eV"}, "vibrations": "calculated", "desorption": {"log10_prefactor_per_second_at_400_C": 12.5, "log10_rate_constant_per_second": {"r²SCAN+rVV10": [12.8, 12.8, 12.7], "rev-vdW-DF2": [12.8, 12.8, 12.7], "optB88-vdW": [12.6, 12.6, 12.6], "spread": [0.2, 0.2, 0.1]}}}, "fastest_reaction_by_r²SCAN+rVV10_at_400_C": {"equation": "OH* + H₂ → H* + H₂O", "sort": "condensation of its H–H with the face's O–H group", "lengths_at_its_top_Å": {"H–H, parting": 1.14, "H–O, forming": 1.04, "Ti–H, forming": 1.76}, "barrier_eV": {"r²SCAN+rVV10": 2.64, "rev-vdW-DF2": 2.62, "optB88-vdW": 2.71, "spread": "0.09 eV (3%)"}, "top_eV": {"r²SCAN+rVV10": 2.56, "rev-vdW-DF2": 2.54, "optB88-vdW": 2.6, "spread": "0.06 eV (2%)"}, "reaction_energy_with_the_by_product_in_the_gas_eV": {"r²SCAN+rVV10": 1.66, "rev-vdW-DF2": 1.53, "optB88-vdW": 1.62, "spread": "0.13 eV (8%)"}, "desorption_barrier_of_the_by_product_eV": {"r²SCAN+rVV10": 0.65, "rev-vdW-DF2": 0.59, "optB88-vdW": 0.62, "spread": "0.06 eV (9%)"}, "vibrations": "calculated", "log10_prefactor_per_second_at_400_C": 10.4}, "log10_rate_of_the_fastest_reaction_per_site_per_second": {"r²SCAN+rVV10": [-21.6, -16.0, -12.4], "rev-vdW-DF2": [-21.4, -15.8, -12.2], "optB88-vdW": [-22.0, -16.3, -12.6], "spread": [0.6, 0.5, 0.4]}, "other_reactions": [{"equation": "H₂ → H* + H*", "r²SCAN+rVV10": {"top_eV": 2.7, "reaction_energy_eV": 1.2}, "notes_on_the_results": {"doubts": ["At 400 °C its product mostly falls back."]}}]}}, "co_reactant_on_what_the_precursor_leaves_at_250_C": {"SiO₂": {"the_fragment": "It's the product of O–H* + WCl₅ → O–WCl₄* + HCl. The fragment is taken as given. By r²SCAN+rVV10 at 250 °C and 10 Pa it forms at 10^4.0 s⁻¹ for each site. That first reaction has doubts of its own. An atom that is called the face's may be the fragment's.", "cell": "1.45 nm², 105 atoms before the gas, 1×1 k-points and 540 eV", "whole_molecule": {"held_by": "no bond or hydrogen bond, going by distances", "shortest_distances_Å": {"its H to the face's Cl": 3.14}, "bader_charge_of_the_bound_molecule_e": 0.0, "binding_energy_eV": {"r²SCAN+rVV10": -0.07, "rev-vdW-DF2": -0.06, "optB88-vdW": -0.09, "HSE06-D3(BJ)": -0.08, "spread": "0.03 eV"}, "vibrations": "calculated", "desorption": {"log10_prefactor_per_second_at_400_C": 12.2, "log10_rate_constant_per_second": {"r²SCAN+rVV10": [12.7, 12.6, 12.5], "rev-vdW-DF2": [12.7, 12.6, 12.6], "optB88-vdW": [12.5, 12.5, 12.4], "HSE06-D3(BJ)": [12.5, 12.5, 12.4], "spread": [0.2, 0.1, 0.2]}}}, "fastest_reaction_by_r²SCAN+rVV10_at_400_C": {"equation": "WCl₄* + H₂ → WHCl₃* + HCl", "doubts": ["Some of these results are doubtful; see the notes after them."], "sort": "transfer of its hydrogen to the fragment's Cl", "lengths_at_its_top_Å": {"H–H, parting": 0.74, "H–Cl, forming": 3.07, "W–H, forming": 4.13}, "barrier_eV": {"r²SCAN+rVV10": 1.04, "rev-vdW-DF2": 0.97, "optB88-vdW": 1.0, "HSE06-D3(BJ)": 0.99, "spread": "0.07 eV (7%)"}, "top_eV": {"r²SCAN+rVV10": 0.97, "rev-vdW-DF2": 0.91, "optB88-vdW": 0.91, "HSE06-D3(BJ)": 0.9, "spread": "0.07 eV (7%)"}, "the_same_with_the_product_settled_to_a_lower_form_which_the_rates_do_not_use_eV": {"r²SCAN+rVV10": 1.07, "rev-vdW-DF2": 1.07, "optB88-vdW": 1.12, "HSE06-D3(BJ)": 0.94, "spread": "0.18 eV (17%)"}, "vibrations": "calculated", "log10_prefactor_per_second_at_400_C": 11.4, "notes_on_the_results": {"doubts": ["Its saddle is very loose, or another motion's."]}}}}, "comparison": {"about": "These are calculated steps on ideal slabs, and no forecast of whether or where a film grows, even where the methods agree. A rule that we built on such steps called 22 of 50 published cases of selective deposition rightly (44%), where always saying “no selectivity” gets 25. What follows comes from the same states as the rates above. The precursor's uptake is how often an empty site gains it for at least a second. Where the bound molecule stays that long, every collision is assumed to count, less any that a calculated saddle before that state turns back. Otherwise it's the collisions times the chance of its likeliest reaction that leaves its central atom there. It has a range where a product can fall back or carry that atom off, or where the whole molecule, if it ignored its neighbours, would fill most sites but leaves within a second, as the further step that uses that state up takes a second or no time. Where r²SCAN+rVV10 has a by-product leave within that second, its calculated exit is the further step, and gives no range.", "log10_of_the_precursor's_uptake_on_oxidised TiN_over_that_on_SiO₂": {"r²SCAN+rVV10": [0.1, 0.4, 0.3], "rev-vdW-DF2": [-1.0, -0.9, -0.9], "optB88-vdW": [-0.1, -0.3, -0.4], "spread": [1.1, 1.3, 1.2]}, "at_400_C": "By r²SCAN+rVV10, on oxidised TiN the precursor is taken up by reacting (O–H* + WCl₅ → O–WCl₄* + HCl), at very roughly 10^4 s⁻¹. On oxidised TiN the top is approximate, so the rate is rough. On SiO₂ the precursor is taken up by reacting (O–H* + WCl₅ → O–WCl₄* + HCl), at about 10^3 s⁻¹. Its calculated uptake is within tenfold on the two by all 3 methods. It's over 1 s⁻¹ on both by all 3 methods."}, "run_times": {"about": "Measured hours of all the calculations that this pair draws on, most of which other records share. A card is a GPU.", "programs": ["dft", "dft", "PET-MAD-S 1.6.0", "simple-dftd3 1.7"], "r²SCAN+rVV10": {"core_hours": 2384.88}, "rev-vdW-DF2": {"core_hours": 103.91}, "optB88-vdW": {"core_hours": 108.78}, "HSE06-D3(BJ)": {"core_hours": 46.25}, "ωB97M-V": {"core_hours": 5.72}, "searches, and other runs": {"core_hours": 187.05, "card_hours": 0.08}}}